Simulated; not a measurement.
{"formula": "Ca4BiSbS", "space_group": "I4mm", "property": "Seebeck coefficient against doping and temperature", "of": {"carriers": "holes"}, "method": {"name": "Boltzmann equation at a constant relaxation time, on HSE06's bands with spin–orbit coupling", "program": "The DFT code and BoltzTraP2 26.3.1", "known_error": "In our tests on 16 doped crystals with gaps under 1 eV in r²SCAN, it missed 66 measured coefficients by 20 μV/K in the median, and nine in ten by under 70. Our tests had bands that were fitted to HSE06's levels at fewer k-points. Our checks add no k-points between the lines that a note describes, so a value can occasionally be off by several times what they show, above all where many bands cross near an edge, as in a supercell."}, "notes": ["Each mass is that of one parabolic band with as many holes and the same conductivity or Seebeck coefficient.", "The values without an axis are for grains of all orientations side by side.", "While one sign of carrier conducts, the coefficient depends on how the relaxation time changes with energy, and not on its length. The second set of values has scattering in proportion to the density of states, which in doped crystals missed measurements by more, nearly always falling short, and sometimes had the wrong sign.", "Doping only moves the Fermi level in the static crystal's bands, which is crude at 10²¹ per cm³. Phonon drag and polarons are left out, and whether the crystal can be so doped or so heated isn't calculated.", "The remaining notes are on the crystal's structure and ground state.", "Without spin–orbit coupling, the gap in r²SCAN+rVV10 of a compound of Pb, Bi or Po can be far wider than the real one, as it is in PbTe and Bi₂Te₃.", "With spin–orbit coupling a gap in r²SCAN+rVV10 is usually too narrow, so it needn't be nearer the real one than the gap without."], "caution": "Some of these results are doubtful; see the notes after them.", "values": {"net_doping_per_cm3": [1e+18, 1e+19, 1e+20, 1e+21], "seebeck_coefficient_microvolt_per_K": {"300 K": [341, 170, 71, null], "600 K": [468, 279, 128, null], "900 K": [537, 347, 174, 55]}, "seebeck_coefficient_with_scattering_by_density_of_states_microvolt_per_K": {"300 K": [265, 95, 30, null], "600 K": [374, 187, 60, null], "900 K": [441, 252, 93, -13]}, "seebeck_coefficient_by_axis_microvolt_per_K": {"a": {"300 K": [358, 189, 77, null], "600 K": [490, 300, 137, null], "900 K": [551, 364, 184, 62]}, "c": {"300 K": [326, 151, 60, null], "600 K": [442, 253, 112, null], "900 K": [514, 322, 156, 38]}}, "conductivity_over_relaxation_time_1e18_per_ohm_m_s": {"300 K": [0.088, 0.79, 6.3, null], "600 K": [0.071, 0.69, 5.9, null], "900 K": [0.062, 0.6, 5.4, 32]}, "conductivity_over_relaxation_time_by_axis_1e18_per_ohm_m_s": {"a": {"300 K": [0.061, 0.59, 5.9, null], "600 K": [0.058, 0.58, 5.7, null], "900 K": [0.056, 0.55, 5.2, 34]}, "c": {"300 K": [0.14, 1.2, 6.9, null], "600 K": [0.096, 0.9, 6.4, null], "900 K": [0.074, 0.71, 5.7, 27]}}, "undoped_seebeck_coefficient_microvolt_per_K": {"600 K": 15, "900 K": 3}, "undoped_seebeck_coefficient_with_scattering_by_density_of_states_microvolt_per_K": {"600 K": 210, "900 K": 158}, "undoped_seebeck_coefficient_by_axis_microvolt_per_K": {"a": {"600 K": -227, "900 K": -146}, "c": {"600 K": 584, "900 K": 412}}, "undoped_conductivity_over_relaxation_time_1e18_per_ohm_m_s": {"600 K": 0.00012, "900 K": 0.0069}, "undoped_conductivity_over_relaxation_time_by_axis_1e18_per_ohm_m_s": {"a": {"600 K": 0.00013, "900 K": 0.0076}, "c": {"600 K": 0.00011, "900 K": 0.0055}}, "undoped_carriers_of_each_sign_per_cm3": {"600 K": 880000000000000.0, "900 K": 5.8e+16}, "fermi_level_below_the_valence_band_top_eV": {"300 K": [-0.04, 0.04, 0.18, null], "600 K": [-0.14, -0.02, 0.16, null], "900 K": [-0.28, -0.1, 0.12, 0.49]}, "conductivity_mass_in_electron_masses": {"300 K": [0.32, 0.35, 0.45, null], "600 K": [0.4, 0.41, 0.48, null], "900 K": [0.46, 0.47, 0.52, 0.88]}, "seebeck_mass_in_electron_masses": {"300 K": [0.3, 0.34, 0.52, null], "600 K": [0.41, 0.43, 0.53, null], "900 K": [0.49, 0.49, 0.55, 0.62]}, "highest_power_factor_over_relaxation_time_1e10_W_per_m_K2_s": {"300 K": 3.2, "600 K": 9.8, "900 K": 17}, "doping_at_that_power_factor_per_cm3": {"300 K": 8e+19, "600 K": 1e+20, "900 K": 2e+20}, "seebeck_coefficient_at_that_power_factor_microvolt_per_K": {"300 K": 79, "600 K": 118, "900 K": 136}, "with_a_coefficient_of_at_least_100_microvolt_per_K": {"highest_power_factor_over_relaxation_time_1e10_W_per_m_K2_s": {"300 K": 3.0}, "doping_at_that_power_factor_per_cm3": {"300 K": 4e+19}, "seebeck_coefficient_at_that_power_factor_microvolt_per_K": {"300 K": 101}}, "gap_of_these_bands_eV": 1.03}, "structure": {"cell": {"a": 5.139, "c": 16.438}, "sites": [["Ca", "2a", 0, 0, 0], ["Ca", "2a", 0, 0, 0.3494], ["Ca", "4b", 0, 0.5, 0.1721], ["Bi", "2a", 0, 0, 0.8096], ["Sb", "2a", 0, 0, 0.539], ["S", "2a", 0, 0, 0.1741]], "relaxed_in": "r²SCAN+rVV10", "starting_structure": "a calculated one from the Open Quantum Materials Database"}, "ground_state": {"method": "r²SCAN+rVV10", "program": "dft", "energy_above_hull_meV_per_atom": 81, "magnetic_order": "none"}, "notes_on_the_results": {"notes": ["HSE06's levels were calculated at every k-point. A rough fit to them, from r²SCAN's bands, served only to choose the first of those k-points.", "The bands have a gap of 1.03 eV, against a gap of 0.82 eV in r²SCAN with spin–orbit coupling.", "Within 0.3 eV of their top, the valence bands have maxima at Γ (one valley) and at Γ (one valley, 0.10 eV lower).", "The sums count the calculated bands' states within 1.2 eV of the band edges, with BoltzTraP2's limit on the Fermi function's argument (fd._FD_XMAX) set to 60. For the second set, our script finds the mean squared velocity at each energy in bins of 0.005 meV, on up to eight randomly shifted k-meshes.", "BoltzTraP2 interpolated the bands from 247 k-points that symmetry leaves distinct, and misses further points near the edges by about 1 meV. The crystal's lattice planes lie up to 8.2 Å apart, so each k-point near a band edge was put on a line of 16 across the zone, at right angles to those planes. As a check, the sums were repeated with lines of half as many, and with a Fourier series that is smoother from one line to the next, each time with other random shifts. That changes the given tables of Seebeck coefficients and conductivities by 5% or less, with a coefficient's size taken as at least 86 μV/K and at most 500.", "The undoped values hang on the gap, and the coefficient above all on the assumption that electrons and holes have the same relaxation time. At 600 and 900 K they hold only for a perfect crystal, since a real one's defects can outnumber so few carriers. At 300 K so few carriers cross the gap that they aren't given.", "A null Seebeck coefficient at one doping is where the Fermi level would lie over 0.5 eV beyond the gap, which wasn't calculated.", "The highest power factor is sought among the dopings of 10¹⁷ to 10²¹ per cm³ that give the coefficient the carriers' own sign, and leave the Fermi level within 0.5 eV of the gap. At 300 K its coefficient is under 100 μV/K in size, so the carriers' own conduction of heat would leave a poor thermoelectric."]}, "run_times": {"this_property": ["r²SCAN single point, 2 runs (7 atoms): 6 s (75 k-points) and 13 s (200 k-points) on 4 vCPUs (AMD EPYC).", "r²SCAN single point with band energies, 2 runs (7 atoms, 75 k-points): 7 s (bands at 12 k-points) and 19 s (bands at 49 k-points) on 4 vCPUs (AMD EPYC).", "r²SCAN+SOC single point with band energies, 5 runs (7 atoms, 75 k-points): from 16 s (bands at 22 k-points) to 21 s (bands at 27 k-points) on 16 vCPUs (Intel Xeon), summing to 95 s.", "r²SCAN+SOC single point with band energies, 3 runs (7 atoms, 75 k-points): from 32 s (bands at 3 k-points) to 62 s (bands at 12 k-points) on 4 vCPUs (Intel Xeon), summing to 2.4 min.", "Gaussian-process model of a hybrid's correction to the bands, 5 runs: 2 to 4 s each on 4 vCPUs (Intel Xeon), summing to 14 s.", "HSE06+SOC single point with band energies, 4 runs (7 atoms, 32 k-points, light settings): from 60 s (bands at 14 k-points) to 3.9 min (bands at 18 k-points) on 16 vCPUs, summing to 10 min.", "HSE06+SOC single point with band energies, 3 runs (7 atoms, 32 k-points, light settings): from 2.6 min (bands at 9 k-points) to 23 min (bands at 135 k-points) on 16 vCPUs (Intel Xeon), summing to 47 min.", "BoltzTraP2, band interpolation and Boltzmann transport, 3 runs (7 atoms, 20 bands): from 27 s to 42 s (both of those: 247 irreducible k-points) on 4 vCPUs (AMD EPYC), summing to 1.7 min.", "BoltzTraP2, band interpolation and search for valleys (7 atoms, 20 bands, 109 irreducible k-points): 10 s on 4 vCPUs (AMD EPYC).", "Together these used 16 vCPU-hours."]}}